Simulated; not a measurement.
{"formula": "Tl2Zn2CrSe4", "space_group": "C2/m", "property": "effective masses", "method": {"name": "r²SCAN+rVV10 without spin–orbit coupling or phonons, as the bare bands' conductivity masses, averaged over each edge's carriers at 300 K", "program": "The DFT code and BoltzTraP2 26.3.1", "known_error": "We have no test on magnets, whose masses depend strongly on the functional."}, "notes": ["A carrier's mass is the harmonic mean over directions.", "The distance to the next band is the least at one k-point, among the states within 0.1 eV of the edge.", "Spin–orbit coupling on its heavy atoms can change the masses markedly.", "The moments are held in their order, which a real crystal may have lost at 300 K. Another order, even of nearly the same energy, can halve or double a heavy mass.", "The remaining notes are on the crystal's structure and ground state.", "Without a U, the gap in r²SCAN+rVV10 of a compound with moments on an open d shell can be several times too narrow.", "With spin–orbit coupling a gap in r²SCAN+rVV10 is usually too narrow, so it needn't be nearer the real one than the gap without.", "r²SCAN+rVV10 can choose the wrong magnetic order, or give one to a crystal that really has none."], "caution": "Some of these results are doubtful; see the notes after them.", "values": {"electron_mass_mₑ": 0.5, "electron_masses_by_direction_mₑ": {"at 22° from the normal to the ab plane": 0.36, "along b": 0.41, "along [10−1]": 1.3}, "electron_density_of_states_mass_mₑ": 1.1, "effective_density_of_conduction_states_at_300_K_per_cm3": 3e+19, "distance_to_the_next_conduction_band_of_its_spin_eV": 0.26, "hole_mass_mₑ": 1.8, "hole_masses_by_direction_mₑ": {"at 22° from [101]": 0.82, "along b": 2.3, "at 19° from [10−1]": 18}, "hole_density_of_states_mass_mₑ": 2.7, "effective_density_of_valence_states_at_300_K_per_cm3": 1.1e+20, "distance_to_the_next_valence_band_of_its_spin_eV": 0.23}, "structure": {"cell": {"a": 15.843, "b": 3.862, "c": 7.486, "beta": 107.36}, "sites": [["Tl", "4i", 0.1218, 0, 0.5333], ["Zn", "4i", 0.3285, 0, 0.0114], ["Cr", "2a", 0, 0, 0], ["Se", "4i", 0.2165, 0, 0.1984], ["Se", "4i", 0.4797, 0, 0.2138]], "relaxed_in": "r²SCAN+rVV10", "starting_structure": "a calculated one from the Alexandria database"}, "ground_state": {"method": "r²SCAN+rVV10", "program": "dft", "energy_above_hull_meV_per_atom": 55, "magnetic_order": "antiferromagnetic"}, "notes_on_the_results": {"notes": ["The gap of these bands, 0.95 eV, is well under HSE06's, 1.60, but HSE06 can overstate the gaps of such compounds, so either may be the nearer.", "The magnetic cell is twice as large as the crystal's primitive cell. That folds the bands, so the next band can be the same one, brought from another wavevector."]}, "run_times": {"this_property": ["r²SCAN+rVV10 single point with band energies, 6 runs (18 atoms, 96 k-points, spin-polarised): from 46 s (bands at 297 k-points) to 5.1 min (bands at 263 k-points) on 16 vCPUs, summing to 12 min.", "BoltzTraP2, band interpolation and Boltzmann transport (18 atoms, 10 bands, 829 irreducible k-points): 22 s on 4 vCPUs (AMD EPYC).", "Together these used 3.3 vCPU-hours."]}}